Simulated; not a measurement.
{"what": "The least recoil energy that knocks SiHO₂ off a surface, as in sputtering and in the ion step of plasma atomic layer etching", "surface": "Si₀.₅Ge₀.₅(100)-(2×1), with one H on each dimer atom, then modified (added O: 8 in the cell, or 6.5 per nm²)", "kick": "It's given to the group SiHO₂, led by its Si, with ligands that it shared with its neighbours, along the outward normal. All its atoms get the same velocity, whereas a real collision usually hits one. Of a recoil of the Si alone, only 46% would be the motion of the group as a whole, so its threshold could be quite different.", "series": "Other records change the material, its ending, the modifier, its coverage, the kicked atoms or the angle.", "method": "Born–Oppenheimer molecular dynamics in plane-wave PAW DFT, with r²SCAN in VASP, a cutoff of 400 eV and no dipole correction. It has a shifted 2×2 mesh, Gaussian smearing of 0.08 eV, whose free energy it follows, and the PAW files Ge, H, O and Si.", "search": "The kicked atoms are given one common velocity, and the rest start still, at 0 K. Velocity Verlet moves them on VASP's forces, with no thermostat and a time step that keeps each move under about 0.1 Å. As bonds stretch, the electrons are solved again from spin-polarised starts, and a lower state is taken. A trial near the threshold then goes back to about where that state became the lower. The energy that it still gains is added to the outward motion of the kicked atoms and their ligands. A trial ends once the leading atom has turned back, or has come clear, with whatever it carries, by 2.5 Å more than the covalent radii's sum and at least 4 Å, or by 0.8 Å less once it's over the whole slab and pulled by under 0.2 eV/Å. One that does neither in 1.6 ps or 700 steps, or that nears the slab's next image, counts as not leaving. One that is clear counts as leaving if it has energy to spare. That is its kinetic energy along the normal, less the binding that remains and the numerical drift of the total energy, of which a hot molecule, or one with atoms that weren't kicked, is charged only its rise's share. The binding comes from the slab and the fragment calculated apart, each neutral and as it stands. Kicks are tried until one that takes it off and one that doesn't lie within 6%. That assumes that a stronger kick never does less, which can fail where the atom runs into others or can take them with it. Where that seemed likely, a weaker kick was tried too.", "limits": "This is one site and one direction, and counts only the first flight. What leaves is taken to be neutral, and the electrons stay in their lowest state that was found. Their total spin is free to change, which a real flight may be too quick for, and would then cost more. There are no vibrations, which would spread the threshold, and no spin–orbit coupling, which would lower it for a heavy open-shell atom. It isn't the ion energy at which sputtering begins, since an ion passes on only part of its energy, and that has to be turned outwards.", "check_against_measurements": "Three thresholds in r²SCAN were checked against electron-beam damage. A threshold's largest part is the energy to free an atom, which was checked by 24 elements' cohesive energies, without zero-point or spin–orbit terms. In r²SCAN those are a mean of 0.36 eV (6%) off, and the differences between elements 0.51 eV (25%), of which 94% have the right sign. The three thresholds meet the marks that were set beforehand, and those differences miss theirs, of 20%. Neither check has a surface of this sort, so it's unchecked.", "slab": "Ge₂₈H₂₄O₈Si₂₈, over 122 Å². The slab was cut from the bulk crystal, with 7 atomic layers and an H-capped back. The lowest 2 layers and their H are held. Of the surface before its modification: The alloy is one random arrangement, with each layer half Ge and every dimer Si–Ge, whereas Ge gathers at a real face. The modified layer is the lowest, in r²SCAN+rVV10 in our DFT code, of those that learned potentials proposed after 5,701 trial structures. A plasma leaves a layer that is less ordered, and often thicker. Its lattice is r²SCAN+rVV10's, from our DFT code. Its free atoms were relaxed in r²SCAN in VASP, to a largest force of 0.03 eV/Å.", "threshold_in_r²SCAN": {"eV": 15.4, "between_eV": [15.32, 16.16], "found": "where the spare energy vanishes, by interpolation", "the_Si_leaves_just_above_it_as": "SiHO₂", "ratio_to_the_frozen_removal_energy": 1.26}, "the_kicked_atoms": {"about": "In r²SCAN, before the kick. Bonds are judged by distance, up to 1.25 times the covalent radii's sum, but none is counted between a compound's cations, and only one for an H on a non-metal. Bader's charges scatter by about 0.1 e between like atoms, and divide a bond between the host's own atoms unreliably.", "kicked_mass_Da": 61.1, "depth_of_the_Si_under_the_highest_atom_Å": 1.21, "bonds_to_the_rest_Å": {"Si–O": [1.64], "O–Ge": [1.82], "O–Si": [1.62]}, "bonds_within_the_group_Å": {"Si–H": [1.47], "Si–O": [1.61, 1.63]}, "Bader_charges_e": {"the_kicked_Si": 3.07, "the_whole_group": -0.63, "mean_of_the_atoms_that_hold_it": {"Ge": 0.76, "O": -1.64, "Si": 2.58}}, "the_slab's_gap_on_these_k_points_eV": 1.89}, "frozen_removal_energy": {"about": "The energy to take the kicked atoms far away with every atom frozen, theirs and the slab's, as single points on the r²SCAN structure. The slab and the free atoms are each neutral, and each the lowest that a few starting spins led to. The other methods start from r²SCAN's electronic states, and only rVV10 has long-range dispersion. Nothing relaxes, so it's more than a desorption energy.", "eV": {"r²SCAN": 12.19, "r²SCAN+rVV10": 12.42, "PBEsol": 11.58, "RPBE": 10.23, "HSE06": 12.5}, "the_methods": "agree that it costs energy", "spread_eV": 2.28, "spread_%_of_r²SCAN's": 18.7, "moments_in_r²SCAN_μB": {"free SiHO₂": 1, "the slab that is left": 1.0}}, "trials_in_r²SCAN": [{"kick_eV": 15.32, "outcome": "SiHO₂ comes clear, but would fall back", "after_fs": 140, "steps_calculated": 115, "highest_rise_of_the_group's_centre_Å": 4.23, "kinetic_energy_along_the_normal_eV": 0.92, "binding_that_remains_eV": 0.91, "spare_eV": -0.07, "gained_by_changes_of_spin_state_eV": 0.02, "drift_of_the_total_energy_%_of_the_kick": 1.4}, {"kick_eV": 16.16, "outcome": "SiHO₂ leaves", "after_fs": 108, "steps_calculated": 94, "highest_rise_of_the_group's_centre_Å": 4.12, "kinetic_energy_along_the_normal_eV": 2.27, "binding_that_remains_eV": 0.57, "spare_eV": 1.6, "gained_by_changes_of_spin_state_eV": 0.03, "drift_of_the_total_energy_%_of_the_kick": 1.3}, {"kick_eV": 17.36, "outcome": "SiHO₂ leaves", "after_fs": 93, "steps_calculated": 84, "highest_rise_of_the_group's_centre_Å": 4.14, "kinetic_energy_along_the_normal_eV": 3.82, "binding_that_remains_eV": 0.58, "spare_eV": 3.13, "gained_by_changes_of_spin_state_eV": 0.04, "drift_of_the_total_energy_%_of_the_kick": 1.1}], "the_slowest_flight_that_left": {"about": "In r²SCAN, after the kick of 16.16 eV. The rise, the kinetic energy and the pull are along the normal, for the centre of mass of the kicked atoms with any ligands that hung on them, less any that have broken away. Their moment is that within the PAW spheres, which hold only part of it.", "columns": ["fs", "rise_Å", "kinetic_energy_eV", "the_cell's_potential_energy_eV", "pull_back_eV_per_Å", "moment_μB"], "rows": [[7.74, 0.53, 12.81, 3.16, 8.83, 0.0], [16.42, 1.03, 8.69, 6.53, 7.01, 0.0], [26.92, 1.53, 6.02, 8.21, 3.75, 0.0], [38.92, 2.02, 4.62, 9.71, 2.29, 0.0], [52.79, 2.52, 3.66, 10.35, 1.69, 0.0], [68.34, 3.02, 2.91, 10.26, 1.3, 0.0], [85.15, 3.5, 2.48, 10.32, 0.58, 0.33], [104.65, 4.04, 2.28, 10.51, 0.21, 0.46]], "hardest_pull_eV_per_Å": 8.83, "at_a_rise_of_Å": 0.53, "as_SiHO₂_comes_clear": {"angle_from_the_normal_deg": 15, "kinetic_energy_of_its_sideways_motion_eV": 0.17, "kinetic_energy_of_its_rotation_and_vibration_eV": 0.91, "kinetic_energy_of_the_slab_eV": 2.53, "largest_move_of_an_atom_of_the_slab_Å": 2.46}}, "tests_of_the_method": {"The frozen removal energy in r²SCAN on a Γ-centred 3×3 mesh": {"eV": 12.19, "difference_eV": 0.0, "difference_%": 0.0}}, "structure": {"about": "In Å, with atoms counted from 0.", "cell": [[11.067, 0.0, 0.0], [0.0, 11.067, 0.0], [0.0, 0.0, 25.5]], "symbols": ["Si", "Si", "Ge", "Si", "Ge", "Si", "Ge", "Ge", "Ge", "Si", "Ge", "Si", "Si", "Si", "Ge", "Ge", "H", "H", "H", "H", "H", "H", "H", "H", "H", "H", "H", "H", "H", "H", "H", "H", "Si", "Ge", "Ge", "Si", "Ge", "Si", "Si", "Ge", "Si", "Ge", "Si", "Ge", "Si", "Ge", "Ge", "Si", "Ge", "Si", "Si", "Ge", "Si", "Ge", "Ge", "Si", "Ge", "Si", "Si", "Ge", "Ge", "Ge", "Si", "Si", "Si", "Ge", "Si", "Ge", "Si", "Ge", "Si", "Ge", "H", "H", "H", "H", "H", "H", "H", "O", "O", "O", "O", "O", "O", "H", "O", "O"], "positions": [[8.3, 5.533, 2.959], [0.0, 8.3, 2.959], [8.3, 0.0, 2.959], [0.0, 2.767, 2.959], [2.767, 5.533, 2.959], [5.533, 8.3, 2.959], [2.767, 0.0, 2.959], [5.533, 2.767, 2.959], [9.683, 4.15, 4.343], [1.383, 6.917, 4.343], [9.683, 9.683, 4.343], [1.383, 1.383, 4.343], [4.15, 4.15, 4.343], [6.917, 6.917, 4.343], [4.15, 9.683, 4.343], [6.917, 1.383, 4.343], [7.483, 4.721, 2.046], [9.133, 6.326, 2.044], [0.831, 9.102, 2.049], [10.237, 7.505, 2.044], [7.467, 10.225, 2.018], [9.121, 0.841, 2.006], [10.257, 1.954, 2.036], [0.807, 3.582, 2.037], [3.584, 6.371, 2.0], [1.93, 4.685, 2.029], [6.342, 9.119, 2.042], [4.724, 7.488, 2.036], [1.928, 10.234, 2.017], [3.598, 0.842, 2.015], [6.372, 3.599, 2.017], [4.704, 1.916, 2.021], [0.045, 5.548, 5.678], [2.742, 8.293, 5.763], [11.079, 0.037, 5.792], [2.777, 2.77, 5.641], [5.529, 5.528, 5.72], [8.249, 8.297, 5.685], [5.504, 11.057, 5.727], [8.359, 2.723, 5.835], [1.525, 4.233, 6.972], [4.133, 6.899, 7.221], [1.407, 9.709, 7.139], [4.074, 1.343, 7.09], [6.913, 4.151, 7.071], [9.667, 6.925, 7.013], [6.757, 9.558, 7.119], [9.525, 1.127, 7.272], [2.714, 5.48, 8.588], [5.492, 8.228, 8.633], [2.825, 10.936, 8.558], [5.509, 2.784, 8.406], [8.203, 5.605, 8.345], [11.022, 8.366, 8.44], [8.106, 10.876, 8.606], [-0.164, 2.9, 9.288], [4.228, 4.13, 9.961], [6.95, 6.865, 9.839], [4.073, 9.529, 9.967], [6.886, 1.499, 9.92], [9.397, 4.466, 10.007], [1.152, 6.837, 9.9], [9.614, 9.58, 9.936], [1.776, 1.539, 11.079], [5.982, 5.191, 11.118], [8.657, 7.831, 11.189], [5.426, 0.765, 11.591], [7.644, 3.427, 11.245], [10.39, 6.152, 11.28], [2.587, 8.164, 11.261], [0.389, 10.323, 12.321], [3.774, 2.508, 11.715], [8.151, 8.273, 12.576], [8.049, 3.047, 12.684], [10.788, 5.734, 12.649], [-0.438, 10.24, 13.528], [3.691, 3.214, 13.078], [3.387, 7.382, 12.324], [5.571, 5.649, 12.474], [1.969, 11.755, 9.701], [1.229, 0.651, 12.317], [0.674, 2.658, 10.655], [10.509, 10.461, 10.991], [0.705, 3.248, 7.979], [4.771, 10.374, 11.201], [6.097, 0.603, 12.904], [1.392, 9.069, 12.297], [10.192, 12.626, 8.732]], "held_atoms": [0, 1, 2, 3, 4, 5, 6, 7, 8, 9, 10, 11, 12, 13, 14, 15, 16, 17, 18, 19, 20, 21, 22, 23, 24, 25, 26, 27, 28, 29, 30, 31], "kicked_atoms": [70, 75, 86, 80], "direction_of_the_kick": [0, 0, 1], "moves_of_over_0.2_Å_by_the_end_of_the_trial_at_16.16_eV": {"Si 40": [-0.03, -0.09, 0.31], "Si 50": [0.02, -0.13, 0.19], "Ge 53": [-0.11, 0.23, 0.21], "Ge 54": [0.23, -0.1, 0.28], "Si 55": [0.05, -0.18, 0.27], "Si 58": [0.03, -0.16, 0.15], "Ge 61": [-0.01, 0.09, 0.19], "Si 62": [0.43, 0.24, 0.41], "Si 63": [-0.54, -0.66, 0.17], "Ge 65": [0.1, 0.15, 0.13], "Ge 69": [-0.13, 0.12, 0.15], "Si 70": [1.15, 0.66, 4.27], "Ge 71": [-0.3, -0.23, 0.19], "H 75": [2.17, 1.89, 4.01], "H 76": [-0.23, -0.19, 0.18], "H 77": [-1.54, 1.92, 0.08], "O 79": [0.1, -0.05, 0.21], "O 80": [-0.34, -0.64, 2.95], "O 81": [-0.44, -0.5, 0.38], "O 82": [0.52, 0.19, 0.2], "O 83": [0.38, 0.0, 0.64], "O 86": [-0.13, 0.55, 5.02]}}, "run_times": ["r²SCAN relaxation in VASP (88 atoms): 1,175 s on 32 vCPUs (AMD EPYC).", "single point in VASP (r²SCAN), 7 runs (84 to 88 atoms): 95 to 708 s each on 32 vCPUs (AMD EPYC, Intel Xeon).", "single points of a free atom or molecule in VASP, in several spin states (r²SCAN), 4 runs (4 atoms): 71 to 89 s each on 16 vCPUs (AMD EPYC, Intel Xeon).", "a leg of a r²SCAN trajectory in VASP, 9 runs (88 atoms): 1,356 to 4,899 s each on 32 vCPUs (AMD EPYC, Intel Xeon).", "single points in VASP (r²SCAN, r²SCAN+rVV10, PBEsol, RPBE), 2 runs (84 to 88 atoms): 159 to 593 s each on 32 vCPUs (AMD EPYC).", "single points of a free atom or molecule in VASP, in several spin states (r²SCAN, r²SCAN+rVV10, PBEsol, RPBE) (4 atoms): 110 s on 16 vCPUs (Intel Xeon).", "r²SCAN single point in VASP, with Bader's charges by critic2 (88 atoms): 111 s on 32 vCPUs (AMD EPYC).", "single points in VASP (r²SCAN, HSE06), 2 runs (84 to 88 atoms): 901 to 3,805 s each on 32 vCPUs (AMD EPYC).", "single points of a free atom or molecule in VASP, in several spin states (r²SCAN, HSE06) (4 atoms): 138 s on 16 vCPUs (AMD EPYC)."]}